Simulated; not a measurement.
{"formula": "C6H12O2", "space_group": "P-1", "property": "refractive index and optical absorption", "method": {"name": "r²SCAN+rVV10 by independent particles, moved to HSE06's gap, without excitons, local fields, phonons or spin–orbit coupling", "program": "dft", "known_error": "In our tests on three crystals of molecules or rare-gas atoms the refractive index was 6 to 9% too high, partly because their relaxed cells are denser than the measured ones."}, "notes": ["The onsets rest on HSE06's gap, which is too narrow in such crystals, and leave out excitons, which lower a real edge and so take back much of that error, or reverse it. In our two tests, that gap lay 0.3 and 0.4 eV above the measured edge of absorption.", "Coordinates of k are in the reciprocal axes of the conventional cell.", "The remaining notes are on the crystal's structure and ground state.", "In a crystal of molecules, the gap in r²SCAN+rVV10 was typically 35 to 45% narrower than by G₀W₀ in our tests."], "structure": {"cell": {"a": 4.697, "b": 7.407, "c": 9.674, "alpha": 100.47, "beta": 95.2, "gamma": 98.62}, "sites": [["C", "2i", 0.0385, 0.3184, 0.1473], ["C", "2i", 0.0726, 0.5388, 0.7459], ["C", "2i", 0.1604, 0.5754, 0.3672], ["C", "2i", 0.2009, 0.7831, 0.9696], ["C", "2i", 0.2587, 0.064, 0.6949], ["C", "2i", 0.4275, 0.1916, 0.617], ["H", "2i", 0.0715, 0.6615, 0.451], ["H", "2i", 0.1267, 0.8893, 0.0451], ["H", "2i", 0.0375, 0.0189, 0.6427], ["H", "2i", 0.1287, 0.2196, 0.2031], ["H", "2i", 0.1777, 0.4454, 0.8015], ["H", "2i", 0.2404, 0.61, 0.6933], ["H", "2i", 0.2183, 0.3886, 0.1014], ["H", "2i", 0.2626, 0.1288, 0.8057], ["H", "2i", 0.2816, 0.686, 0.0297], ["H", "2i", 0.2912, 0.487, 0.4146], ["H", "2i", 0.3842, 0.8516, 0.9255], ["H", "2i", 0.3632, 0.9411, 0.6905], ["O", "2i", 0.3467, 0.6984, 0.2997], ["O", "2i", 0.3732, 0.1954, 0.4923]], "relaxed_in": "r²SCAN+rVV10", "starting_structure": "a measured one from the Crystallography Open Database"}, "values": {"refractive_index_at_long_wavelengths": 1.54, "electronic_permittivity": 2.36, "refractive_index_at_589_nm": 1.55, "refractive_index_at_589_nm_by_polarisation": {"at 43° from b": 1.5, "at 47° from b": 1.56, "at 34° from c": 1.58}, "birefringence_at_long_wavelengths": 0.08, "birefringence_at_589_nm": 0.084, "abbe_number": 71, "onset_of_direct_absorption_at_1_per_μm_eV": 7.19, "onset_above_band_gap_eV": 0.06, "onset_of_direct_absorption_at_10_per_μm_eV": 7.85, "direct_absorption_at_589_nm_per_μm": 0, "efficiency_of_an_ideal_solar_cell_0.5_μm_thick_by_direct_absorption_percent": 0.0}, "ground_state": {"method": "r²SCAN+rVV10", "program": "dft", "energy_above_hull_meV_per_atom": 97, "magnetic_order": "none"}, "notes_on_the_results": {"notes": ["Every transition is moved up by 1.39 eV, which makes the least direct gap 7.19 eV, as in HSE06. The band gap in HSE06 is 7.12 eV, and without phonons nothing is absorbed between the two.", "The transition across r²SCAN+rVV10's least direct gap, at the zone-boundary point k = (0, 0, 0.5), is weak: its Kane energy 2|p|²/m is 0.05 eV, as a mean over polarisations. The first transition at that point whose mean Kane energy is 1 eV or more lies 1.86 eV higher.", "Some polarisation reaches 1 per μm at 7.19 eV, and each has done so by 7.90 eV. But they don't all reach it at once until 8.35 eV.", "Up to 14 eV, the mean ε₂, smoothed by 0.1 eV, has peaks of 1.1 at 8.0 eV and 0.91 at 8.8 eV.", "The remaining notes are on the crystal's structure and ground state.", "Its volume ends 8% smaller than in the measured structure from which it began. The calculation leaves out thermal and zero-point expansion.", "Another structure of this formula, a measured one (COD 4502413) in space group P2_1/c, made of separate C₆H₁₂O₂ molecules whose atoms are bonded differently, lies 6 meV per atom below the crystal."]}, "run_times": {"this_property": ["HSE06 single point with band energies (40 atoms, 20 k-points, bands at 9 k-points): 15 s on 16 vCPUs (AMD EPYC).", "r²SCAN+rVV10 single point with independent-particle optics (40 atoms, 72 k-points, 36-point k-mesh for the optics, 140 bands, k·p interpolation between the k-points): 23 s on 16 vCPUs (AMD EPYC).", "r²SCAN+rVV10 single point with independent-particle optics (40 atoms, 72 k-points, 1 k-point for the optics, 65 empty bands): 18 s on 16 vCPUs (AMD EPYC).", "Together these used 15 vCPU-minutes."]}}